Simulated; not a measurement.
{"material": "amorphous Hf₀.₈Zr₀.₂O₂ on monolayer MoTe₂", "family": "amorphous insulators on monolayer channels", "design": {"channel": "MoTe2", "host": "Hf", "guest": "Zr", "share": 0.2, "nitrogen": 0}, "what": "one cell of amorphous Hf₀.₈Zr₀.₂O₂", "formula": "Hf28Zr7O70", "method": "Quenched from the melt with the learned potential PET-MAD, which also gave the vibrations, and relaxed with its cell in r²SCAN (our DFT code). The gap with vibrations is from one snapshot, so its difference from the gap at rest is noisy. A gap is at Γ. It passes over one filled level for every 20 anions, and up to as many empty ones that are spread over fewer than ten atoms. The optical permittivity is from r²SCAN in VASP.", "check_against_measurements": {"summary": "This method failed its check, against 20 barriers for holes by photoemission on MoS₂ and WS₂ of one or more layers. A change of insulator was 1.31 eV off (root mean square), where 0.5 was allowed and predicting no change gives 1.28. The values were 1.0 eV off, and the worst, one each of TiO₂ and ZnO, 2.5 eV. Three changes of channel on silica were 0.95 eV off, against 0.57. Six conduction edges by internal photoemission were from 0.4 eV too low to 1.4 eV too high. These figures are from before hydrogen was tethered to the anions in the melt. The channel's gap, which the barrier for electrons subtracts, is unchecked, as are the density, the permittivity and the bonds.", "properties": {}}, "caveats": ["By our own rule, a cell is partly crystallised if its cations' strongest Bragg peak is over half a perfect crystal's. Glassy ones have 0.15 to 0.4 of it, and some lie between.", "The hybrid's gaps of these glasses can miss those of real films by about 2 eV either way. Silica's is 9.9 eV against a measured 8.9 (Afanas'ev and Stesmans, 2000)."], "quench_ps": 13.8, "partly_crystallised": false, "density_g_cm3": 8.31, "optical_permittivity_zz": 4.254, "gap_ev": {"r2scan": 4.56, "hse06": 5.679, "dielectric_dependent_pbe0": 6.301, "dielectric_dependent_pbe0_with_vibrations": 6.006}, "cations": {"Hf": {"anions_around": 6.571, "median_bond_angstrom": 2.112}, "Zr": {"anions_around": 6.429, "median_bond_angstrom": 2.116}}, "largest_force_left_ev_angstrom": 0.045, "structure_from_learned_potential": {"lattice_angstrom": [[11.091, 0.0, 0.0], [0.0, 11.091, 0.0], [0.0, 0.0, 11.091]], "sites_fractional": [["O", 0.6704, 0.9549, 0.8262], ["O", 0.2055, 0.5015, 0.7057], ["O", 0.9272, 0.584, 0.6105], ["O", 0.8441, 0.2555, 0.2284], ["O", 0.2722, 0.2926, 0.7306], ["O", 0.1241, 0.1762, 0.0121], ["Hf", 0.4798, 0.6799, 0.9335], ["Hf", 0.6183, 0.4942, 0.7548], ["Hf", 0.9526, 0.2095, 0.0816], ["Hf", 0.696, 0.1046, 0.7155], ["Hf", 0.7882, 0.495, 0.97], ["Hf", 0.4223, 0.1986, 0.7503], ["Hf", 0.9811, 0.2557, 0.354], ["O", 0.9184, 0.1331, 0.4744], ["O", 0.6778, 0.4184, 0.5953], ["O", 0.3688, 0.6314, 0.5415], ["Hf", 0.8609, 0.9546, 0.4472], ["O", 0.8493, 0.8264, 0.1005], ["O", 0.9424, 0.4007, 0.4558], ["Hf", 0.7037, 0.8589, 0.2135], ["O", 0.5381, 0.9215, 0.2919], ["O", 0.6375, 0.4446, 0.1005], ["Zr", 0.9745, 0.1221, 0.6618], ["Hf", 0.2325, 0.3013, 0.1193], ["O", 0.1998, 0.9121, 0.2027], ["O", 0.3183, 0.6828, 0.2851], ["O", 0.5646, 0.1525, 0.8622], ["O", 0.0675, 0.3623, 0.2046], ["O", 0.3147, 0.4453, 0.2206], ["O", 0.431, 0.73, 0.0994], ["Zr", 0.1945, 0.6558, 0.6074], ["Hf", 0.6893, 0.515, 0.2582], ["O", 0.7943, 0.5739, 0.4038], ["Hf", 0.8667, 0.4065, 0.6374], ["O", 0.4327, 0.5066, 0.0016], ["O", 0.5575, 0.2139, 0.6271], ["O", 0.1821, 0.4601, 0.0163], ["O", 0.5738, 0.1936, 0.107], ["Hf", 0.4637, 0.7428, 0.6553], ["O", 0.0961, 0.725, 0.7463], ["O", 0.1304, 0.6879, 0.0959], ["O", 0.5383, 0.5219, 0.3954], ["O", 0.6212, 0.6432, 0.6338], ["Hf", 0.0068, 0.8236, 0.2125], ["O", 0.4744, 0.3755, 0.8018], ["O", 0.0158, 0.6405, 0.2663], ["O", 0.0339, 0.9379, 0.359], ["Hf", 0.3074, 0.4594, 0.8577], ["O", 0.335, 0.9728, 0.3922], ["O", 0.6406, 0.9112, 0.0471], ["Hf", 0.2956, 0.5989, 0.1085], ["O", 0.8315, 0.0919, 0.0377], ["O", 0.8079, 0.4976, 0.7812], ["Zr", 0.3551, 0.5301, 0.3883], ["O", 0.152, 0.2194, 0.4374], ["O", 0.146, 0.0753, 0.6867], ["O", 0.03, 0.3103, 0.657], ["O", 0.8117, 0.235, 0.6677], ["O", 0.69, 0.0195, 0.5556], ["O", 0.7507, 0.0214, 0.2991], ["Hf", 0.2082, 0.0101, 0.0388], ["O", 0.4646, 0.835, 0.8295], ["O", 0.6776, 0.3673, 0.8906], ["O", 0.0369, 0.1276, 0.2316], ["O", 0.2709, 0.1433, 0.1982], ["O", 0.3884, 0.959, 0.0731], ["Hf", 0.5363, 0.3318, 0.9959], ["Hf", 0.6732, 0.6941, 0.4686], ["Hf", 0.3799, 0.8591, 0.2327], ["Zr", 0.0736, 0.7532, 0.9262], ["O", 0.9563, 0.6043, 0.9596], ["O", 0.3499, 0.2967, 0.9789], ["Hf", 0.0167, 0.5231, 0.1108], ["Zr", 0.5081, 0.0075, 0.4732], ["O", 0.4113, 0.0365, 0.6385], ["Hf", 0.1804, 0.0577, 0.3348], ["O", 0.4458, 0.5924, 0.7703], ["Hf", 0.516, 0.9865, 0.9355], ["O", 0.5473, 0.1653, 0.3872], ["O", 0.8365, 0.5387, 0.1528], ["O", 0.9211, 0.3723, 0.0075], ["Hf", 0.6762, 0.1815, 0.2493], ["O", 0.293, 0.8123, 0.6437], ["O", 0.6692, 0.3464, 0.3362], ["Hf", 0.9357, 0.7677, 0.6627], ["O", 0.9096, 0.8147, 0.8392], ["O", 0.1677, 0.5111, 0.4699], ["O", 0.538, 0.8237, 0.5101], ["O", 0.6389, 0.6973, 0.275], ["O", 0.7951, 0.7973, 0.5442], ["O", 0.0601, 0.7292, 0.5094], ["Zr", 0.5567, 0.3341, 0.482], ["O", 0.2813, 0.646, 0.9208], ["O", 0.6465, 0.6154, 0.9068], ["O", 0.3726, 0.3672, 0.4946], ["Hf", 0.979, 0.5798, 0.4315], ["Hf", 0.1921, 0.3512, 0.5807], ["Hf", 0.2655, 0.9622, 0.7389], ["O", 0.8691, 0.0631, 0.7969], ["O", 0.202, 0.8937, 0.8935], ["O", 0.3495, 0.0673, 0.8672], ["O", 0.9593, 0.9406, 0.6045], ["O", 0.8486, 0.816, 0.324], ["O", 0.0427, 0.9112, 0.0422], ["Zr", 0.8152, 0.9386, 0.9441]]}, "structure_after_r2scan": {"lattice_angstrom": [[11.149, 0.085, -0.114], [0.085, 10.963, -0.128], [-0.114, -0.128, 11.049]], "sites_fractional": [["O", 0.6721, 0.9691, 0.8445], ["O", 0.2151, 0.5096, 0.7004], ["O", 0.9421, 0.5849, 0.6117], ["O", 0.8407, 0.258, 0.2126], ["O", 0.2694, 0.2957, 0.7313], ["O", 0.1269, 0.1775, 0.0088], ["Hf", 0.5013, 0.7055, 0.9433], ["Hf", 0.6152, 0.5013, 0.7559], ["Hf", 0.9552, 0.2146, 0.0728], ["Hf", 0.702, 0.1072, 0.7211], ["Hf", 0.8081, 0.5164, 0.9513], ["Hf", 0.4207, 0.1995, 0.7423], ["Hf", 0.9675, 0.251, 0.3489], ["O", 0.9085, 0.1403, 0.4734], ["O", 0.6681, 0.4093, 0.6038], ["O", 0.376, 0.627, 0.5421], ["Hf", 0.8461, 0.9601, 0.4507], ["O", 0.8463, 0.8387, 0.1138], ["O", 0.9518, 0.4019, 0.4493], ["Hf", 0.6884, 0.8505, 0.2109], ["O", 0.5365, 0.9153, 0.2973], ["O", 0.6042, 0.3664, 0.159], ["Zr", 0.9785, 0.1249, 0.6621], ["Hf", 0.2349, 0.3027, 0.1168], ["O", 0.1944, 0.9093, 0.2062], ["O", 0.3234, 0.681, 0.289], ["O", 0.5701, 0.1716, 0.8534], ["O", 0.0665, 0.3597, 0.2013], ["O", 0.3143, 0.4432, 0.219], ["O", 0.4192, 0.7372, 0.1], ["Zr", 0.2014, 0.6624, 0.5995], ["Hf", 0.6905, 0.4956, 0.2665], ["O", 0.79, 0.5645, 0.4167], ["Hf", 0.8606, 0.4082, 0.6225], ["O", 0.444, 0.5187, 0.0004], ["O", 0.5519, 0.1949, 0.6129], ["O", 0.183, 0.4598, 0.0182], ["O", 0.575, 0.1451, 0.081], ["Hf", 0.4688, 0.7469, 0.656], ["O", 0.1134, 0.7417, 0.7408], ["O", 0.1345, 0.6858, 0.1082], ["O", 0.5335, 0.4963, 0.3847], ["O", 0.6206, 0.6421, 0.627], ["Hf", 0.0115, 0.8228, 0.2024], ["O", 0.4757, 0.3807, 0.7912], ["O", 0.9912, 0.642, 0.2601], ["O", 0.015, 0.9335, 0.3481], ["Hf", 0.3152, 0.4675, 0.8541], ["O", 0.3332, 0.9798, 0.3917], ["O", 0.6133, 0.8611, 0.0365], ["Hf", 0.3027, 0.5977, 0.1085], ["O", 0.8405, 0.0929, 0.0207], ["O", 0.8076, 0.5009, 0.7685], ["Zr", 0.3544, 0.5227, 0.3888], ["O", 0.1415, 0.2126, 0.4424], ["O", 0.1431, 0.0709, 0.7092], ["O", 0.0271, 0.3152, 0.6534], ["O", 0.8144, 0.2402, 0.6827], ["O", 0.6968, 0.0237, 0.5542], ["O", 0.7453, 0.0259, 0.2844], ["Hf", 0.2052, 0.0113, 0.049], ["O", 0.4639, 0.844, 0.8252], ["O", 0.6745, 0.3951, 0.9127], ["O", 0.034, 0.125, 0.2251], ["O", 0.2625, 0.1453, 0.205], ["O", 0.3839, 0.9681, 0.0824], ["Hf", 0.5398, 0.3199, 0.9945], ["Hf", 0.6799, 0.7075, 0.4651], ["Hf", 0.3763, 0.8598, 0.2386], ["Zr", 0.0969, 0.7476, 0.924], ["O", 0.9677, 0.6112, 0.9611], ["O", 0.3574, 0.3015, 0.9813], ["Hf", 0.0203, 0.519, 0.1112], ["Zr", 0.5033, 0.0189, 0.4784], ["O", 0.3955, 0.0417, 0.6324], ["Hf", 0.1723, 0.0577, 0.3376], ["O", 0.454, 0.6066, 0.7825], ["Hf", 0.5206, 0.0095, 0.9572], ["O", 0.5389, 0.167, 0.3699], ["O", 0.816, 0.5262, 0.1402], ["O", 0.9313, 0.3784, 0.9967], ["Hf", 0.6695, 0.1885, 0.2394], ["O", 0.2993, 0.8183, 0.632], ["O", 0.7014, 0.3305, 0.3695], ["Hf", 0.9464, 0.7746, 0.6596], ["O", 0.9198, 0.8081, 0.8377], ["O", 0.1672, 0.5132, 0.4643], ["O", 0.5403, 0.8358, 0.5169], ["O", 0.6332, 0.6784, 0.2692], ["O", 0.7935, 0.8011, 0.5686], ["O", 0.0622, 0.7338, 0.5019], ["Zr", 0.5563, 0.3272, 0.479], ["O", 0.2664, 0.6455, 0.9204], ["O", 0.6626, 0.6329, 0.9092], ["O", 0.3658, 0.3608, 0.4956], ["Hf", 0.9802, 0.5823, 0.4303], ["Hf", 0.1891, 0.3548, 0.5794], ["Hf", 0.2716, 0.9581, 0.7476], ["O", 0.8728, 0.0506, 0.787], ["O", 0.2166, 0.8951, 0.9051], ["O", 0.3651, 0.0726, 0.8654], ["O", 0.9674, 0.946, 0.5917], ["O", 0.7999, 0.8084, 0.3525], ["O", 0.0428, 0.9046, 0.0356], ["Zr", 0.8262, 0.9314, 0.9404]]}, "run_times": ["r²SCAN and HSE06 on the channel in our DFT code, 2 runs (3 to 12 atoms): 17 to 235 s each on 16 vCPUs (AMD EPYC, Intel Xeon).", "melt, quench and vibrations of the glass with PET-MAD, 6 runs (105 atoms): 1,433 to 2,146 s each on 4 vCPUs (AMD EPYC).", "r²SCAN relaxation of the glass in our DFT code, 6 runs (105 atoms): 159 to 619 s each on 16 vCPUs (AMD EPYC, Intel Xeon).", "levels of the glass in our DFT code, once with HSE06 and twice with dielectric-dependent PBE0, 6 runs (105 atoms): 418 to 557 s each on 16 vCPUs (AMD EPYC).", "melt and quench of the film with PET-MAD, 16 runs (147 atoms): 833 to 2,819 s each on 4 vCPUs (AMD EPYC, Intel Xeon).", "relaxation of the sheet on the film with PET-MAD and D3, 16 runs (183 atoms): 457 to 833 s each on 4 vCPUs (AMD EPYC).", "r²SCAN+rVV10 relaxation of the stack in our DFT code, 16 runs (183 atoms): 135 to 378 s each on 16 vCPUs (AMD EPYC, Intel Xeon)."]}